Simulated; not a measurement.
{"formula": "C10H16N2O9S3", "space_group": "P-1", "property": "refractive index and optical absorption", "method": {"name": "r²SCAN+rVV10 by independent particles, moved to HSE06's gap, without excitons, local fields, phonons or spin–orbit coupling", "program": "dft", "known_error": "In our tests on three crystals of molecules or rare-gas atoms the refractive index was 6 to 9% too high, partly because their relaxed cells are denser than the measured ones."}, "notes": ["Local fields, which are strong in a molecule or a molecular ion, would lower the index most along its bonds, and can halve the birefringence, though they hardly changed a carbonate's.", "The onsets rest on HSE06's gap, which is too narrow in such crystals, and leave out excitons, which lower a real edge and so take back much of that error, or reverse it. In our two tests, that gap lay 0.3 and 0.4 eV above the measured edge of absorption.", "Coordinates of k are in the reciprocal axes of the conventional cell.", "The remaining notes are on the crystal's structure and ground state.", "In a crystal of molecules, the gap in r²SCAN+rVV10 was typically 35 to 45% narrower than by G₀W₀ in our tests."], "values": {"refractive_index_at_long_wavelengths": 1.68, "electronic_permittivity": 2.82, "refractive_index_at_589_nm": 1.7, "refractive_index_at_589_nm_by_polarisation": {"at 51° from b": 1.64, "at 37° from a": 1.7, "at 33° from c": 1.77}, "birefringence_at_long_wavelengths": 0.122, "birefringence_at_589_nm": 0.132, "abbe_number": 45, "onset_of_direct_absorption_at_1_per_μm_eV": 5.3, "onset_above_band_gap_eV": 0.03, "onset_of_direct_absorption_at_10_per_μm_eV": 5.59, "direct_absorption_at_589_nm_per_μm": 0, "efficiency_of_an_ideal_solar_cell_0.5_μm_thick_by_direct_absorption_percent": 0.0}, "structure": {"cell": {"a": 7.865, "b": 8.413, "c": 12.648, "alpha": 74.84, "beta": 78.88, "gamma": 67.68}, "sites": [["C", "2i", 0.0287, 0.491, 0.167], ["C", "2i", 0.0416, 0.742, 0.5366], ["C", "2i", 0.1559, 0.7003, 0.3511], ["C", "2i", 0.2593, 1.0005, 0.0439], ["C", "2i", 0.2794, 0.7319, 0.2453], ["C", "2i", 0.2962, 0.8401, 0.4382], ["C", "2i", 0.3304, 0.7311, 0.7659], ["C", "2i", 0.3507, 0.5743, 0.1885], ["C", "2i", 0.3974, 0.1445, 0.6281], ["C", "2i", 0.4499, 0.765, 0.2616], ["H", "2i", 0.0207, 0.5492, 0.8933], ["H", "2i", 0.0356, 0.8298, 0.5875], ["H", "2i", 0.0703, 0.388, 0.8111], ["H", "2i", 0.0665, 0.3843, 0.238], ["H", "2i", 0.0953, 0.2312, 0.4843], ["H", "2i", 0.0966, 0.6052, 0.5792], ["H", "2i", 0.1605, 0.1112, -0.0051], ["H", "2i", 0.2568, 0.6386, 0.7904], ["H", "2i", 0.2637, 0.8405, 0.7019], ["H", "2i", 0.315, 0.89, 0.0027], ["H", "2i", 0.3223, 0.1131, 0.7075], ["H", "2i", 0.3086, 0.2635, 0.5787], ["H", "2i", 0.3441, 0.7745, 0.8364], ["H", "2i", 0.3651, 0.0387, 0.0635], ["H", "2i", 0.4433, 0.0377, 0.5849], ["H", "2i", 0.4704, 0.5872, 0.1305], ["O", "2i", 0.033, 0.0806, 0.85], ["O", "2i", 0.0519, 0.6219, 0.3566], ["O", "2i", 0.1021, 0.0725, 0.2345], ["O", "2i", 0.1772, 0.6812, 0.0087], ["O", "2i", 0.2916, 0.9057, 0.5137], ["O", "2i", 0.3409, 0.262, 0.3198], ["O", "2i", 0.3616, 0.3678, 0.0674], ["O", "2i", 0.4158, 0.2574, 0.8073], ["O", "2i", 0.4708, 0.4426, 0.3848], ["N", "2i", 0.1627, 0.7707, 0.4353], ["N", "2i", 0.4407, 0.8243, 0.3535], ["S", "2i", 0.1271, 0.9481, 0.168], ["S", "2i", 0.2296, 0.5286, 0.0969], ["S", "2i", 0.4497, 0.3735, 0.2964]], "relaxed_in": "r²SCAN+rVV10", "starting_structure": "a measured one from the Crystallography Open Database"}, "ground_state": {"method": "r²SCAN+rVV10", "program": "dft", "energy_above_hull_meV_per_atom": 245, "magnetic_order": "none"}, "notes_on_the_results": {"notes": ["Every transition is moved up by 1.21 eV, which makes the least direct gap 5.30 eV, as in HSE06. The band gap in HSE06 is 5.27 eV, and without phonons nothing is absorbed between the two.", "The transition across r²SCAN+rVV10's least direct gap, at a point near k = (0.11, 0.13, 0.11), is weak: its Kane energy 2|p|²/m is 0.05 eV, as a mean over polarisations. The first transition at that point whose mean Kane energy is 1 eV or more lies 0.50 eV higher.", "Some polarisation reaches 1 per μm at 5.30 eV, and at 5.79 eV all of them do, a spread of 0.49 eV. The first polarisation lies at 14° from a and the last at 45° from b, 79° apart.", "Up to 12 eV, the mean ε₂, smoothed by 0.1 eV, has peaks of 1.6 at 5.8 eV, 1.4 at 6.8 eV, 1.9 at 8.9 eV and 2.4 at 10.4 eV."]}, "run_times": {"this_property": ["HSE06 single point with band energies (80 atoms, 8 k-points, bands at 7 k-points): 28 s on 32 vCPUs (AMD EPYC).", "r²SCAN+rVV10 single point with independent-particle optics (80 atoms, 24 k-points, 12-point k-mesh for the optics, 323 bands, k·p interpolation between the k-points): 33 s on 16 vCPUs (AMD EPYC).", "r²SCAN+rVV10 single point with independent-particle optics (80 atoms, 24 k-points, 1 k-point for the optics, 118 empty bands): 39 s on 16 vCPUs (AMD EPYC).", "Together these used 34 vCPU-minutes."]}}